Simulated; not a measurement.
{"material": "amorphous SiO₂/largely crystalline HfO₂ with an oxide layer of 75% Ga and 25% Ba", "family": "dipole layers between amorphous silica and largely crystalline hafnia", "design": {"dopant": "Ga", "codopant": "Ba", "share": 25}, "added_cations_1e14_per_cm2": {"Ba": 1.81, "Ga": 5.44}, "method": "Learned potentials made this structure. NEP89 quenched the two films, and PET-MAD relaxed them, and then, with every mass set to 25 u, melted the middle of the stack at 5000 K, held it at 3200 K for 4.5 ps, cooled it to 1400 K in 9 ps and then to 100 K, and relaxed it. r²SCAN at 500 eV (PAW, Γ point, dipole correction) then relaxed it for up to 12 steps, towards 0.12 eV/Å. Atoms tagged 0 stayed where the potentials put them, and those tagged 2 moved as one body. The undoped stacks' and crystalline oxides' values were calculated beforehand in the DFT code, with the same PAW files. A threshold shift is the vacuum step of a blank, which is the same stack with a layer of HfO₂, less this stack's.", "check_against_measurements": "This method missed its check: for six elements, differences between mean shifts were 0.32 V off, where 0.25 was allowed and predicting no change gives 0.44. That supports a large change's direction, and not its size. The other quantities are unchecked. No measured shift was compared for Ba. No measured shift was compared for Ga.", "limits": "There is no silicon channel, gate metal or fixed charge, and the layer was put at the interface by hand. The potentials have no explicit long-range electrostatics. PET-MAD's energies favour large dipoles more than r²SCAN's do, so it probably exaggerates differences between layers. The slab's free faces can set its gap. The melt's height is fixed by an assumed volume for each oxide, which the added thickness mostly repeats.", "note": "This is one small glass. Its step scatters from glass to glass by 0.6 to 1.2 V, depending on the layer, so only the mean of many is a prediction. A state's shares are as the DFT code divides it among the atoms, and another division would give other shares.", "zero_of_the_shifts": "The blank only adds HfO₂ to HfO₂, which should shift nothing, yet its vacuum step lies 0.26 ± 0.05 V from that of the stack with no layer, for an unknown cause. So the zero of these shifts is unsure by about that much, and those from the blank were mostly more negative than the measured ones.", "threshold_shift_of_all_cells_V": {"mean": -0.39, "standard_error": 0.079, "cells": 128, "mean_from_the_stack_with_no_layer": -0.126}, "r2SCAN": {"vacuum_step_hafnia_less_silica_eV": -2.506, "slab_gap_eV": 2.63, "highest_filled_state_shares": {"O": 0.94, "Si": 0.03, "Hf": 0.0, "Ga": 0.0, "Ba": 0.03}, "lowest_empty_state_shares": {"O": 0.4, "Si": 0.0, "Hf": 0.6, "Ga": 0.0, "Ba": 0.0}, "threshold_shift_V": 0.861, "largest_force_left_eV_per_angstrom": 0.066, "dopants": {"Ba": {"effective_coordination_number": 5.53, "oxygen_bond_angstrom": 2.783, "share_of_its_oxygens_on_Si": 0.64, "share_of_its_oxygens_on_Hf": 0.27}, "Ga": {"effective_coordination_number": 4.02, "oxygen_bond_angstrom": 1.855, "share_of_its_oxygens_on_Si": 0.32, "share_of_its_oxygens_on_Hf": 0.58}}, "Si_O_Si_bridges": 44, "oxygens_on_one_Si": 9, "O_O_bonds": 0}, "structure_from_the_learned_potentials": {"cell_angstrom": [10.5, 10.5, 29.0], "elements": "O O O O O O Si Si Si O O O Si O Si Si Si Si O O O O O Si O O O Si O O Si O O O Si O O O Si O O Si O O O O O Si Si O Si O O O O O Si O O Si O Si O Si Si Si O O Si O O O O Hf Hf O Hf Hf O O Hf O O O Hf O O O O O O O Hf O Hf O O O O O Hf Hf O O O Hf Hf Hf O Hf O Hf O O O Hf O Hf O O O O O Hf O O O O O Hf O O Hf O Hf O O O Hf O O Hf Hf O Ga Ga Ga O Ga O Ga O O Ba Ga O O O O O O Ba O", "tags": "1100110000001101000110000111010110110110110000010000101110000101010101111222211212222121212221212122212221121111211212122121111222121111111122121111111111111111111", "positions_angstrom": [[0.712, 5.312, 11.801], [3.889, 8.037, 10.265], [2.245, 6.961, 6.012], [9.739, 0.756, 5.226], [0.862, 1.1, 11.219], [6.878, 10.206, 10.371], [4.377, 3.445, 6.794], [8.325, 4.834, 6.574], [2.793, 5.748, 6.941], [3.972, 4.904, 6.161], [1.731, 2.239, 8.864], [9.006, 8.667, 5.553], [3.72, 9.338, 11.21], [4.727, 8.916, 12.469], [6.05, 4.673, 8.802], [7.861, 0.358, 11.529], [5.438, 9.182, 6.63], [8.047, 7.608, 6.35], [8.058, 1.578, 6.996], [2.265, 3.256, 11.252], [5.923, 9.143, 14.98], [2.16, 9.079, 7.763], [0.265, 2.458, 6.802], [9.608, 6.411, 8.585], [4.755, 3.789, 8.354], [6.873, 3.934, 10.0], [2.807, 4.931, 13.244], [0.555, 9.961, 11.427], [3.973, 8.956, 5.955], [8.656, 4.388, 11.911], [6.451, 1.424, 6.874], [7.635, 1.961, 11.541], [3.193, 5.606, 10.727], [10.213, 9.863, 7.433], [9.947, 4.701, 11.001], [10.376, 3.392, 10.188], [1.187, 9.284, 5.355], [5.54, 6.06, 9.488], [6.551, 4.339, 14.255], [9.506, 5.06, 7.687], [9.405, 5.995, 10.123], [2.282, 4.783, 11.755], [5.422, 9.258, 8.273], [1.712, 4.614, 7.412], [3.032, 2.526, 6.68], [6.487, 8.022, 6.224], [5.645, 2.652, 6.162], [3.994, 6.562, 9.711], [9.346, 2.083, 6.136], [3.34, 6.514, 8.253], [2.411, 8.58, 6.227], [6.914, 4.845, 7.421], [7.391, 3.132, 14.939], [8.411, 7.38, 7.959], [0.606, 9.286, 9.914], [7.449, 10.222, 12.98], [1.192, 2.398, 10.388], [0.404, 7.352, 8.356], [8.251, 6.157, 5.637], [1.647, 2.975, 7.435], [6.047, 0.08, 6.07], [4.531, 9.263, 14.027], [5.942, 1.275, 8.407], [7.307, 3.526, 11.515], [10.173, 9.781, 5.812], [5.643, 10.469, 9.354], [8.738, 3.546, 5.652], [4.338, 0.066, 10.311], [0.667, 8.96, 8.377], [6.253, 3.953, 12.674], [2.267, 9.628, 11.746], [5.18, 4.514, 15.11], [1.86, 1.714, 19.888], [2.029, 4.519, 22.242], [9.026, 4.513, 22.248], [0.277, 0.377, 21.95], [0.282, 7.102, 23.343], [0.1, 8.206, 19.632], [5.503, 9.541, 20.115], [7.28, 5.628, 21.963], [3.227, 4.386, 15.057], [7.28, 0.379, 21.957], [5.531, 5.959, 23.774], [0.261, 3.099, 21.759], [3.778, 1.849, 23.343], [3.65, 6.561, 18.488], [2.027, 0.709, 23.76], [7.283, 4.541, 18.221], [5.526, 3.147, 23.728], [2.107, 9.272, 19.859], [2.037, 8.402, 23.706], [3.796, 8.351, 21.755], [0.273, 1.851, 23.342], [6.151, 6.76, 16.816], [3.787, 7.104, 23.343], [3.88, 4.02, 18.062], [9.032, 8.4, 23.72], [8.579, 8.148, 14.86], [2.033, 5.962, 23.766], [2.02, 3.149, 23.709], [5.532, 9.764, 22.239], [3.968, 8.189, 19.584], [9.028, 0.704, 23.768], [3.781, 0.379, 21.948], [5.537, 8.401, 23.718], [7.288, 3.027, 19.641], [8.949, 0.366, 18.231], [5.532, 4.513, 22.251], [5.599, 1.789, 19.822], [3.696, 2.733, 19.678], [2.091, 4.221, 20.065], [2.022, 5.235, 18.162], [5.523, 0.704, 23.766], [2.25, 10.393, 16.461], [9.205, 6.234, 16.807], [7.276, 1.85, 23.35], [5.328, 1.091, 16.385], [9.028, 9.763, 22.241], [8.975, 9.581, 20.107], [9.035, 5.957, 23.772], [3.786, 3.1, 21.762], [9.013, 4.273, 20.123], [3.784, 5.626, 21.958], [5.575, 0.389, 18.339], [0.116, 9.032, 12.732], [5.499, 4.286, 20.12], [5.771, 6.987, 19.674], [9.019, 3.147, 23.726], [7.274, 3.097, 21.765], [2.03, 9.768, 22.235], [0.042, 9.45, 18.051], [0.278, 5.625, 21.957], [7.317, 8.272, 19.68], [7.264, 9.57, 18.145], [1.742, 0.277, 18.31], [0.158, 1.506, 17.986], [3.66, 1.071, 18.413], [8.882, 7.021, 19.435], [5.421, 5.416, 18.394], [4.501, 9.057, 17.807], [0.276, 8.35, 21.757], [7.284, 7.104, 23.35], [0.183, 2.877, 19.63], [7.286, 8.348, 21.76], [4.987, 8.078, 16.309], [7.715, 9.734, 14.723], [7.838, 6.684, 15.764], [3.742, 8.094, 14.928], [7.023, 1.803, 16.035], [7.293, 1.748, 17.926], [3.521, 1.005, 15.695], [9.288, 10.304, 11.14], [7.36, 5.74, 14.262], [8.461, 7.725, 12.188], [9.075, 5.369, 18.39], [0.178, 4.278, 18.17], [1.1, 6.772, 18.92], [8.309, 0.442, 15.974], [8.93, 1.726, 19.791], [2.748, 2.61, 15.511], [2.22, 5.589, 16.218], [0.971, 8.422, 15.037], [3.861, 0.198, 14.117]]}, "structure_after_r2SCAN": {"cell_angstrom": [10.5, 10.5, 29.0], "elements": "O O O O O O Si Si Si O O O Si O Si Si Si Si O O O O O Si O O O Si O O Si O O O Si O O O Si O O Si O O O O O Si Si O Si O O O O O Si O O Si O Si O Si Si Si O O Si O O O O Hf Hf O Hf Hf O O Hf O O O Hf O O O O O O O Hf O Hf O O O O O Hf Hf O O O Hf Hf Hf O Hf O Hf O O O Hf O Hf O O O O O Hf O O O O O Hf O O Hf O Hf O O O Hf O O Hf Hf O Ga Ga Ga O Ga O Ga O O Ba Ga O O O O O O Ba O", "tags": "1100110000001101000110000111010110110110110000010000101110000101010101111222211212222121212221212122212221121111211212122121111222121111111122121111111111111111111", "positions_angstrom": [[0.722, 5.361, 11.808], [3.966, 8.068, 10.267], [2.245, 6.961, 6.012], [9.739, 0.756, 5.226], [0.965, 1.154, 11.239], [6.877, 10.262, 10.355], [4.377, 3.445, 6.794], [8.325, 4.834, 6.574], [2.793, 5.748, 6.941], [3.972, 4.904, 6.161], [1.731, 2.239, 8.864], [9.006, 8.667, 5.553], [3.714, 9.385, 11.164], [4.745, 9.092, 12.434], [6.05, 4.673, 8.802], [7.846, 0.511, 11.464], [5.438, 9.182, 6.63], [8.047, 7.608, 6.35], [8.058, 1.578, 6.996], [2.295, 3.327, 11.257], [5.899, 9.55, 14.923], [2.16, 9.079, 7.763], [0.265, 2.458, 6.802], [9.608, 6.411, 8.585], [4.755, 3.789, 8.354], [6.924, 3.999, 9.985], [2.855, 5.092, 13.208], [0.555, 10.049, 11.392], [3.973, 8.956, 5.955], [8.678, 4.437, 11.947], [6.451, 1.424, 6.874], [7.514, 2.088, 11.576], [3.182, 5.669, 10.696], [10.213, 9.863, 7.433], [9.958, 4.744, 11.02], [10.398, 3.43, 10.216], [1.187, 9.284, 5.355], [5.546, 6.068, 9.476], [6.533, 4.74, 14.158], [9.506, 5.06, 7.687], [9.405, 6.018, 10.128], [2.294, 4.861, 11.739], [5.422, 9.258, 8.273], [1.712, 4.614, 7.412], [3.032, 2.526, 6.68], [6.487, 8.022, 6.224], [5.645, 2.652, 6.162], [4.016, 6.596, 9.692], [9.346, 2.083, 6.136], [3.34, 6.514, 8.253], [2.411, 8.58, 6.227], [6.914, 4.845, 7.421], [7.437, 3.592, 14.86], [8.411, 7.38, 7.959], [0.546, 9.324, 9.905], [7.439, 10.379, 12.906], [1.233, 2.456, 10.392], [0.404, 7.352, 8.356], [8.251, 6.157, 5.637], [1.647, 2.975, 7.435], [6.047, 0.08, 6.07], [4.523, 9.605, 13.933], [5.942, 1.275, 8.407], [7.289, 3.664, 11.525], [10.173, 9.781, 5.812], [5.63, 10.481, 9.335], [8.738, 3.546, 5.652], [4.306, 0.115, 10.257], [0.667, 8.96, 8.377], [6.222, 4.242, 12.614], [2.252, 9.602, 11.707], [5.191, 4.908, 15.063], [1.789, 2.264, 19.721], [1.936, 5.087, 22.074], [8.933, 5.081, 22.08], [0.184, 0.946, 21.782], [0.189, 7.67, 23.175], [0.02, 8.765, 19.465], [5.41, 10.087, 19.96], [7.187, 6.196, 21.795], [3.226, 4.783, 15.061], [7.187, 0.947, 21.789], [5.438, 6.527, 23.606], [0.168, 3.667, 21.591], [3.685, 2.418, 23.175], [3.592, 7.123, 18.264], [1.934, 1.278, 23.592], [7.194, 5.056, 18.081], [5.433, 3.715, 23.56], [2.022, 9.845, 19.698], [1.944, 8.97, 23.538], [3.703, 8.92, 21.587], [0.18, 2.419, 23.174], [6.142, 7.253, 16.73], [3.694, 7.672, 23.175], [3.791, 4.564, 17.869], [8.94, 8.968, 23.552], [8.583, 8.537, 14.825], [1.94, 6.531, 23.598], [1.928, 3.717, 23.541], [5.44, 10.332, 22.071], [3.879, 8.72, 19.427], [8.936, 1.272, 23.6], [3.689, 0.947, 21.78], [5.444, 8.969, 23.55], [7.196, 3.548, 19.476], [8.876, 0.888, 18.054], [5.439, 5.082, 22.083], [5.51, 2.334, 19.67], [3.616, 3.286, 19.508], [2.036, 4.782, 19.913], [1.948, 5.79, 18.011], [5.431, 1.272, 23.598], [2.203, 10.823, 16.304], [9.174, 6.63, 16.658], [7.183, 2.418, 23.182], [5.277, 1.537, 16.204], [8.935, 10.332, 22.073], [8.883, 10.131, 19.939], [8.942, 6.525, 23.604], [3.693, 3.668, 21.594], [8.925, 4.83, 19.967], [3.691, 6.194, 21.79], [5.483, 0.925, 18.185], [0.06, 9.168, 12.696], [5.391, 4.828, 19.96], [5.674, 7.528, 19.532], [8.927, 3.716, 23.558], [7.181, 3.665, 21.597], [1.938, 10.336, 22.067], [-0.04, 9.977, 17.875], [0.186, 6.193, 21.789], [7.227, 8.809, 19.518], [7.17, 10.089, 17.991], [1.677, 0.817, 18.112], [0.08, 2.035, 17.822], [3.583, 1.638, 18.232], [8.806, 7.575, 19.254], [5.344, 5.949, 18.239], [4.425, 9.599, 17.684], [0.183, 8.918, 21.589], [7.192, 7.672, 23.182], [0.109, 3.396, 19.467], [7.193, 8.917, 21.592], [4.944, 8.554, 16.25], [7.708, 10.096, 14.663], [7.788, 7.09, 15.646], [3.699, 8.511, 14.887], [6.97, 2.241, 15.876], [7.2, 2.26, 17.772], [3.478, 1.385, 15.473], [9.302, 10.536, 11.094], [7.302, 6.167, 14.125], [8.439, 7.921, 12.107], [8.999, 5.877, 18.273], [0.131, 4.812, 18.052], [1.069, 7.346, 18.792], [8.266, 0.885, 15.864], [8.847, 2.278, 19.623], [2.723, 3.002, 15.441], [2.085, 6.059, 16.06], [0.921, 8.659, 15.017], [3.893, 0.567, 13.921]]}, "run_times": ["melt and quench of 2 cells with the learned potential PET-MAD, 64 runs (163 atoms): 2,168 to 7,586 s each on 4 vCPUs (AMD EPYC, Intel Xeon).", "r²SCAN relaxation, 128 runs (163 atoms): 116 to 710 s each on 16 vCPUs (AMD EPYC, Intel Xeon).", "HSE06 single point, 4 runs (163 atoms): 454 to 679 s each on 16 vCPUs (AMD EPYC)."]}